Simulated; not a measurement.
{"formula": "Sr2ZnO2IBr", "space_group": "I4mm", "property": "electric field gradients and quadrupole couplings", "method": {"name": "r²SCAN+rVV10", "program": "dft", "known_error": "In our tests on 74 crystals, 83 quadrupole couplings of various elements lay typically 10% from the measured ones, and within 25% four times in five, though small ones can be far off."}, "notes": ["The gradients are for atoms at rest. Vzz is the tensor's principal value of largest size. A coupling is the size of eQVzz/h, for the isotope's tabulated quadrupole moment Q (Stone, IAEA, INDC(NDS)-0833, 2021). A site's number counts its element's sites in the structure's order.", "Spin–orbit coupling is left out, which can move the gradients at and beside I. In our tests it moved some heavy elements' by next to nothing, and Bi's in Bi₂Se₃ by over half.", "The remaining notes are on the crystal's structure and ground state.", "The gap of an oxide of Zn, Cd, In or tetravalent Sn in r²SCAN+rVV10 is often half the real one."], "values": {"sites": {"Sr1": {"Vzz_1e21_V_per_m2": 1.68, "asymmetry": 0.0, "isotope": "87Sr", "quadrupole_coupling_size_MHz": 12.4, "highest_NQR_line_MHz": 2.06}, "Sr2": {"Vzz_1e21_V_per_m2": 2.48, "asymmetry": 0.0, "isotope": "87Sr", "quadrupole_coupling_size_MHz": 18.3, "highest_NQR_line_MHz": 3.05}, "Zn": {"Vzz_1e21_V_per_m2": 14.1, "asymmetry": 0.0, "isotope": "67Zn", "quadrupole_coupling_size_MHz": 41.7, "highest_NQR_line_MHz": 12.5}, "O": {"Vzz_1e21_V_per_m2": 6.14, "asymmetry": 0.46, "isotope": "17O", "quadrupole_coupling_size_MHz": 3.8, "highest_NQR_line_MHz": 1.1}, "I": {"Vzz_1e21_V_per_m2": 9.16, "asymmetry": 0.0, "isotope": "127I", "quadrupole_coupling_size_MHz": 152, "highest_NQR_line_MHz": 45.7}, "Br": {"Vzz_1e21_V_per_m2": 0.89, "asymmetry": 0.0, "Vzz_axis": "along c (towards a neighbouring Zn)", "isotope": "79Br", "quadrupole_coupling_size_MHz": 6.66, "highest_NQR_line_MHz": 3.33}}}, "structure": {"cell": {"a": 4.095, "c": 17.899}, "sites": [["Sr", "2a", 0, 0, 0], ["Sr", "2a", 0, 0, 0.18], ["Zn", "2a", 0, 0, 0.5901], ["O", "4b", 0, 0.5, 0.0883], ["I", "2a", 0, 0, 0.4044], ["Br", "2a", 0, 0, 0.7509]], "relaxed_in": "r²SCAN+rVV10", "starting_structure": "a calculated one from the Open Quantum Materials Database"}, "ground_state": {"method": "r²SCAN+rVV10", "program": "dft", "energy_above_hull_meV_per_atom": 14, "magnetic_order": "none"}, "notes_on_the_results": {"notes": ["By Löwdin's projections, Br's p orbital along the axis of Vzz holds 1.82 electrons, and the two across it 1.80 each on average. These counts move charge from anions to cations, so they compare only between sites with like neighbours, and to about 0.03 electron. In our tests an imbalance of under 0.2 electron followed the gradient poorly."]}, "run_times": {"this_property": ["r²SCAN+rVV10 single point with electric field gradients (7 atoms, 243 k-points): 25 s on 4 vCPUs (Intel Xeon).", "r²SCAN+rVV10 single point (7 atoms, 243 k-points): 20 s on 4 vCPUs (Intel Xeon).", "Together these used 3.0 vCPU-minutes."]}}